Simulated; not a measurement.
{"material": "MoO₃ on Bi₂Te₃", "family": "stacked monolayers of unlike semiconductors", "design": {"first": "Bi2Te3", "second": "MoO3"}, "what": "The band offsets of one monolayer on another. The barrier for an electron is the second sheet's conduction edge less the first's, and for a hole the first's valence edge less the second's. Where a sheet's two faces are of different elements, the one named last faces the other sheet. A polar sheet's free structure may be given either way up. No sheet's stability was tested. Structures are Cartesian, in Å.", "method": "The programs are VASP 6.6.1 (our patched build r9) and our DFT code, both without spin polarisation. Each free sheet is relaxed in r²SCAN+rVV10 in VASP, within its structure type, after a rough relaxation in PBEsol. Its band edges against the vacuum are from HSE06 in VASP, plus a shift by spin–orbit coupling. Its r²SCAN edges, which are given for comparison, are also VASP's, without the coupling. For Bi₂Te₃, the spin–orbit shift is the difference between HSE06's bands with and without the coupling, in our DFT code. That sheet's bands are then interpolated onto a finer k-mesh, with the help of r²SCAN's bands with the coupling, also from our DFT code. For MoO₃, the spin–orbit shift is from r²SCAN in VASP. A slightly strained common cell gives the spacing, the binding and the dipole that joining makes, which is added to the offsets. The stack is relaxed in r²SCAN+rVV10 in VASP, with no dipole correction, and then in our DFT code, with a dipole correction, to forces of 0.03 eV/Å. Its binding and dipole are from single points in r²SCAN+rVV10 in our DFT code, with a dipole correction and without spin–orbit coupling. The common cell stands for a twisted or incommensurate stack, on which the spacing and binding depend. The sheets' mixing of states and screening of each other are left out, as are excitons, and an alloy is one ordered cell. The check against measurements used only VASP, with spin–orbit shifts from r²SCAN, so the steps in our DFT code are untested against measurement.", "check_against_measurements": {"summary": "No barrier for electrons was scored against a measurement in this family. Five between dichalcogenides of Mo, W or Pt were missed by 0.07 eV on average (Baranowski 2017, Li 2021, Catanzaro 2023, Zhao 2024, Zhang 2025). The one that was found for another sheet, from MoS₂ into BN, is converted from two measurements for holes that disagree (Xing 2020, Huberich 2026), and the calculation is 1.3 eV under their mean. The barrier for holes failed its check, mostly through doubtful measurements that it missed by up to 2.8 eV, as from WSe₂ into SnS₂ (Zribi 2019). It was 0.4 to 0.5 eV too small into BN from three dichalcogenides (Ulstrup 2019, Sushko 2020, Magorrian 2022), and 0.4 too large from MoSe₂ into PbI₂ (Xiao 2020). From WS₂ into GaS it is 0.97 eV, against 0.58 for stoichiometric GaS and 0.92 for a sulphur-poor film (Lu 2021). The least change below is a guess from those misses. No binding energy was checked.", "properties": {"barrier for electrons": {"bar": "unchecked", "least_change_taken_as_resolved": "0.6 eV"}}, "failed": {"barrier for holes": "an error in a change of 1.12 eV, against a bar of 0.35 and 1.07 for predicting no change, mostly through three doubtful measurements among nine"}}, "caution": "Some of these results are doubtful; see the notes after them.", "first": {"name": "Bi2Te3", "formula": "Bi2Te3", "structure_type": "five planes, like Bi₂Te₃", "edges_against_the_facing_vacuum_eV": {"r2SCAN": {"valence": -5.629, "conduction": -4.309}, "HSE06": {"valence": -5.79, "conduction": -4.307}, "HSE06_with_spin_orbit_shift": {"valence": -5.586, "conduction": -5.146}}, "edges_in_this_cell's_zone": ["0.28 Å⁻¹ from Γ", "Γ"], "gap_eV": 0.439, "least_direct_gap_eV": 0.609, "vacuum_rise_from_far_to_facing_side_eV": -0.0, "before_relaxing": {"symbols": ["Te", "Bi", "Te", "Bi", "Te"], "cell": [[4.5, 0.0, 0.0], [-2.25, 3.897114, 0.0], [0.0, 0.0, 20.0]], "positions": [[0.0, 0.0, 7.0], [0.0, 2.598076, 8.5], [2.25, 1.299038, 10.0], [0.0, 0.0, 11.5], [0.0, 2.598076, 13.0]]}, "relaxed": {"symbols": ["Te", "Bi", "Te", "Bi", "Te"], "cell": [[4.37051, 0.0, 0.0], [-2.185255, 3.784972, 0.0], [0.0, 0.0, 21.554565]], "positions": [[0.0, 0.0, 7.0], [-0.0, 2.523315, 8.7212], [2.185255, 1.261657, 10.777283], [-0.0, 0.0, 12.833365], [0.0, 2.523315, 14.554565]]}}, "second": {"name": "MoO3", "formula": "MoO3", "structure_type": "a double layer of distorted octahedra, as in α-MoO₃", "edges_against_the_facing_vacuum_eV": {"r2SCAN": {"valence": -8.872, "conduction": -6.752}, "HSE06": {"valence": -9.577, "conduction": -6.537}, "HSE06_with_spin_orbit_shift": {"valence": -9.576, "conduction": -6.539}}, "edges_in_this_cell's_zone": ["1.18 Å⁻¹ from Γ", "Γ"], "gap_eV": 3.037, "least_direct_gap_eV": 4.009, "vacuum_rise_from_far_to_facing_side_eV": 0.0, "before_relaxing": {"symbols": ["Mo", "O", "Mo", "O", "O", "O", "O", "O"], "cell": [[3.697, 0.0, 0.0], [0.0, 3.962, 0.0], [0.0, 0.0, 20.131664]], "positions": [[2.77275, 0.33677, 8.661814], [0.92425, 0.007528, 9.180178], [0.92425, 3.62523, 11.46985], [2.77275, 2.064598, 8.844766], [2.77275, 3.954472, 10.951486], [2.77275, 0.137878, 7.0], [0.92425, 1.897402, 11.286898], [0.92425, 3.824122, 13.131664]]}, "relaxed": {"symbols": ["Mo", "O", "Mo", "O", "O", "O", "O", "O"], "cell": [[3.667456, 0.0, 0.0], [0.0, 3.869042, 0.0], [0.0, 0.0, 20.28206]], "positions": [[2.750592, 0.274775, 8.664203], [0.916864, -0.008938, 9.208297], [0.916864, 3.594267, 11.617857], [2.750592, 2.016158, 8.907347], [2.750592, 3.877981, 11.073763], [2.750592, 0.137894, 7.0], [0.916864, 1.852884, 11.374713], [0.916864, 3.731148, 13.28206]]}}, "alignment": null, "barriers_from_first_into_second_eV": null, "stack": {"principal_strains": [[0.0281, -0.0123], [0.0128, -0.0259]], "spacing_A": 2.948, "rigid_binding_meV_per_A2": 11.64, "rise_of_second_sheet_by_the_dipole_eV": null, "before_relaxing": {"symbols": ["Te", "Bi", "Te", "Bi", "Te", "Te", "Bi", "Te", "Bi", "Te", "Te", "Bi", "Te", "Bi", "Te", "Te", "Bi", "Te", "Bi", "Te", "Te", "Bi", "Te", "Bi", "Te", "Te", "Bi", "Te", "Bi", "Te", "Te", "Bi", "Te", "Bi", "Te", "Te", "Bi", "Te", "Bi", "Te", "Te", "Bi", "Te", "Bi", "Te", "Te", "Bi", "Te", "Bi", "Te", "Mo", "O", "Mo", "O", "O", "O", "O", "O", "Mo", "O", "Mo", "O", "O", "O", "O", "O", "Mo", "O", "Mo", "O", "O", "O", "O", "O", "Mo", "O", "Mo", "O", "O", "O", "O", "O", "Mo", "O", "Mo", "O", "O", "O", "O", "O", "Mo", "O", "Mo", "O", "O", "O", "O", "O", "Mo", "O", "Mo", "O", "O", "O", "O", "O", "Mo", "O", "Mo", "O", "O", "O", "O", "O", "Mo", "O", "Mo", "O", "O", "O", "O", "O", "Mo", "O", "Mo", "O", "O", "O", "O", "O", "Mo", "O", "Mo", "O", "O", "O", "O", "O", "Mo", "O", "Mo", "O", "O", "O", "O", "O"], "cell": [[11.585225, 0.0, 0.0], [-4.411332, 14.499479, 0.0], [0.0, 0.0, 30.977625]], "positions": [[8.385913, 2.899896, 7.0], [6.657046, 0.966632, 8.7212], [5.921824, 3.383212, 10.777283], [8.385913, 2.899896, 12.833365], [6.657046, 0.966632, 14.554565], [6.180247, 10.149635, 7.0], [4.45138, 8.216371, 8.7212], [3.716158, 10.632952, 10.777283], [6.180247, 10.149635, 12.833365], [4.45138, 8.216371, 14.554565], [5.186602, 5.799792, 7.0], [3.457734, 3.866527, 8.7212], [2.722513, 6.283108, 10.777283], [5.186602, 5.799792, 12.833365], [3.457734, 3.866527, 14.554565], [4.192957, 1.449948, 7.0], [-1.947243, 14.016163, 8.7212], [1.728867, 1.933264, 10.777283], [4.192957, 1.449948, 12.833365], [-1.947243, 14.016163, 14.554565], [2.980936, 13.049531, 7.0], [1.252068, 11.116267, 8.7212], [0.516847, 13.532847, 10.777283], [2.980936, 13.049531, 12.833365], [1.252068, 11.116267, 14.554565], [1.98729, 8.699687, 7.0], [0.258423, 6.766423, 8.7212], [-0.476799, 9.183004, 10.777283], [1.98729, 8.699687, 12.833365], [0.258423, 6.766423, 14.554565], [0.993645, 4.349844, 7.0], [-0.735222, 2.41658, 8.7212], [-1.470444, 4.83316, 10.777283], [0.993645, 4.349844, 12.833365], [-0.735222, 2.41658, 14.554565], [0.0, 0.0, 7.0], [5.445025, 12.566215, 8.7212], [9.121135, 0.483316, 10.777283], [0.0, 0.0, 12.833365], [5.445025, 12.566215, 14.554565], [-1.212021, 11.599583, 7.0], [-2.940888, 9.666319, 8.7212], [-3.67611, 12.082899, 10.777283], [-1.212021, 11.599583, 12.833365], [-2.940888, 9.666319, 14.554565], [-2.205666, 7.24974, 7.0], [7.650691, 5.316475, 8.7212], [6.915469, 7.733056, 10.777283], [-2.205666, 7.24974, 12.833365], [7.650691, 5.316475, 14.554565], [0.275112, 8.325957, 22.313422], [-0.076765, 10.138392, 21.769328], [3.519641, 10.138392, 19.359768], [2.013209, 8.325957, 22.070278], [3.871519, 8.325957, 19.903862], [0.138489, 8.325957, 23.977625], [1.781544, 10.138392, 19.602912], [3.656264, 10.138392, 17.695565], [4.136853, 8.325957, 22.313422], [3.784977, 10.138392, 21.769328], [7.381383, 10.138392, 19.359768], [5.87495, 8.325957, 22.070278], [7.73326, 8.325957, 19.903862], [4.00023, 8.325957, 23.977625], [5.643286, 10.138392, 19.602912], [7.518006, 10.138392, 17.695565], [7.998595, 8.325957, 22.313422], [7.646718, 10.138392, 21.769328], [-0.3421, 10.138392, 19.359768], [-1.848533, 8.325957, 22.070278], [0.009777, 8.325957, 19.903862], [7.861972, 8.325957, 23.977625], [-2.080197, 10.138392, 19.602912], [-0.205477, 10.138392, 17.695565], [0.412509, 4.701087, 22.313422], [0.060633, 6.513522, 21.769328], [3.657039, 6.513522, 19.359768], [2.150607, 4.701087, 22.070278], [4.008917, 4.701087, 19.903862], [0.275887, 4.701087, 23.977625], [1.918942, 6.513522, 19.602912], [3.793662, 6.513522, 17.695565], [4.274251, 4.701087, 22.313422], [3.922374, 6.513522, 21.769328], [7.518781, 6.513522, 19.359768], [6.012348, 4.701087, 22.070278], [7.870658, 4.701087, 19.903862], [4.137628, 4.701087, 23.977625], [5.780683, 6.513522, 19.602912], [7.655403, 6.513522, 17.695565], [8.135992, 4.701087, 22.313422], [7.784116, 6.513522, 21.769328], [-0.204703, 6.513522, 19.359768], [9.87409, 4.701087, 22.070278], [0.147175, 4.701087, 19.903862], [7.99937, 4.701087, 23.977625], [9.642425, 6.513522, 19.602912], [-0.06808, 6.513522, 17.695565], [0.549907, 1.076217, 22.313422], [0.198031, 2.888652, 21.769328], [3.794437, 2.888652, 19.359768], [2.288004, 1.076217, 22.070278], [4.146314, 1.076217, 19.903862], [0.413284, 1.076217, 23.977625], [2.05634, 2.888652, 19.602912], [3.931059, 2.888652, 17.695565], [4.411649, 1.076217, 22.313422], [4.059772, 2.888652, 21.769328], [7.656178, 2.888652, 19.359768], [6.149746, 1.076217, 22.070278], [8.008056, 1.076217, 19.903862], [4.275026, 1.076217, 23.977625], [5.918081, 2.888652, 19.602912], [7.792801, 2.888652, 17.695565], [8.27339, 1.076217, 22.313422], [7.921514, 2.888652, 21.769328], [-0.067305, 2.888652, 19.359768], [10.011487, 1.076217, 22.070278], [0.284573, 1.076217, 19.903862], [8.136767, 1.076217, 23.977625], [9.779823, 2.888652, 19.602912], [0.069318, 2.888652, 17.695565], [7.861197, 11.950827, 22.313422], [7.509321, 13.763262, 21.769328], [-0.479498, 13.763262, 19.359768], [-1.98593, 11.950827, 22.070278], [-0.12762, 11.950827, 19.903862], [7.724574, 11.950827, 23.977625], [-2.217595, 13.763262, 19.602912], [-0.342875, 13.763262, 17.695565], [0.137714, 11.950827, 22.313422], [-0.214163, 13.763262, 21.769328], [3.382244, 13.763262, 19.359768], [1.875811, 11.950827, 22.070278], [3.734121, 11.950827, 19.903862], [0.001091, 11.950827, 23.977625], [1.644146, 13.763262, 19.602912], [3.518866, 13.763262, 17.695565], [3.999456, 11.950827, 22.313422], [3.647579, 13.763262, 21.769328], [7.243985, 13.763262, 19.359768], [5.737553, 11.950827, 22.070278], [7.595863, 11.950827, 19.903862], [3.862833, 11.950827, 23.977625], [5.505888, 13.763262, 19.602912], [7.380608, 13.763262, 17.695565]]}, "relaxed": {"symbols": ["Te", "Bi", "Te", "Bi", "Te", "Te", "Bi", "Te", "Bi", "Te", "Te", "Bi", "Te", "Bi", "Te", "Te", "Bi", "Te", "Bi", "Te", "Te", "Bi", "Te", "Bi", "Te", "Te", "Bi", "Te", "Bi", "Te", "Te", "Bi", "Te", "Bi", "Te", "Te", "Bi", "Te", "Bi", "Te", "Te", "Bi", "Te", "Bi", "Te", "Te", "Bi", "Te", "Bi", "Te", "Mo", "O", "Mo", "O", "O", "O", "O", "O", "Mo", "O", "Mo", "O", "O", "O", "O", "O", "Mo", "O", "Mo", "O", "O", "O", "O", "O", "Mo", "O", "Mo", "O", "O", "O", "O", "O", "Mo", "O", "Mo", "O", "O", "O", "O", "O", "Mo", "O", "Mo", "O", "O", "O", "O", "O", "Mo", "O", "Mo", "O", "O", "O", "O", "O", "Mo", "O", "Mo", "O", "O", "O", "O", "O", "Mo", "O", "Mo", "O", "O", "O", "O", "O", "Mo", "O", "Mo", "O", "O", "O", "O", "O", "Mo", "O", "Mo", "O", "O", "O", "O", "O", "Mo", "O", "Mo", "O", "O", "O", "O", "O"], "cell": [[11.585225, 0.0, 0.0], [-4.411332, 14.499479, 0.0], [0.0, 0.0, 30.968338]], "positions": [[8.348536, 2.903556, 7.140692], [6.646676, 0.993302, 8.845082], [5.918253, 3.435778, 10.863379], [8.410507, 2.96947, 12.917998], [6.713002, 1.078863, 14.660956], [6.162587, 10.152526, 7.139471], [4.447099, 8.253001, 8.834993], [3.763805, 10.706103, 10.885721], [6.242757, 10.236488, 12.971627], [4.549918, 8.313547, 14.65106], [5.14115, 5.811113, 7.137558], [3.438499, 3.885315, 8.831488], [2.746395, 6.349648, 10.876469], [5.236863, 5.894098, 12.931798], [3.506676, 4.005993, 14.609147], [4.152909, 1.454146, 7.141028], [-1.951616, 14.03204, 8.853621], [1.746503, 1.978852, 10.876116], [4.231921, 1.539053, 12.955476], [-1.900899, 14.137925, 14.644226], [2.959568, 13.056045, 7.142153], [1.257886, 11.152188, 8.848234], [0.552224, 13.595177, 10.896552], [3.030856, 13.131787, 12.985897], [1.341289, 11.232389, 14.668445], [1.952824, 8.714929, 7.146292], [0.245195, 6.785613, 8.838612], [-0.437499, 9.250682, 10.891534], [2.063382, 8.807647, 12.929429], [0.356286, 6.892799, 14.567844], [0.944754, 4.357148, 7.140468], [-0.750766, 2.425971, 8.84905], [10.120165, 4.878995, 10.855402], [1.041484, 4.445153, 12.88796], [-0.695, 2.521481, 14.585756], [7.155241, 14.49797, 7.141979], [5.447282, 12.594104, 8.85049], [9.133885, 0.522745, 10.859732], [7.210853, 14.573989, 12.942293], [5.52666, 12.660366, 14.674507], [-1.230588, 11.603294, 7.150864], [-2.944572, 9.690064, 8.851827], [-3.641516, 12.13309, 10.886105], [-1.145598, 11.695514, 12.951026], [-2.823886, 9.751387, 14.622165], [9.343286, 7.254502, 7.14457], [7.630591, 5.338622, 8.842215], [6.935318, 7.797788, 10.871648], [9.439597, 7.341846, 12.900434], [7.735258, 5.39206, 14.59684], [0.251376, 8.318186, 22.254796], [-0.105427, 10.110242, 21.656155], [3.522838, 10.103339, 19.222624], [1.988125, 8.310457, 21.987034], [3.846871, 8.292917, 19.778717], [0.134407, 8.344031, 23.915875], [1.772162, 10.100122, 19.431459], [3.68515, 10.131496, 17.556087], [4.107369, 8.307139, 22.223977], [3.758053, 10.107419, 21.643539], [7.370554, 10.106856, 19.259749], [5.847765, 8.305323, 21.984413], [7.710751, 8.309174, 19.855339], [3.969758, 8.306991, 23.883683], [5.627418, 10.102954, 19.508378], [7.467206, 10.096216, 17.589681], [7.968551, 8.307367, 22.246792], [7.626278, 10.115274, 21.6795], [-0.347009, 10.087714, 19.227125], [-1.872309, 8.304565, 22.026733], [-0.004609, 8.295413, 19.82304], [7.807981, 8.301138, 23.904957], [-2.093723, 10.093791, 19.465071], [-0.231308, 10.054077, 17.557206], [0.389381, 4.675746, 22.263087], [0.043025, 6.48742, 21.709224], [3.650374, 6.466426, 19.224245], [2.130969, 4.673689, 22.025926], [4.000695, 4.670652, 19.799575], [0.241396, 4.657619, 23.922567], [1.906592, 6.468912, 19.476663], [3.764012, 6.442928, 17.553553], [4.254878, 4.685609, 22.23249], [3.896965, 6.483912, 21.649723], [7.523089, 6.496466, 19.265881], [5.991648, 4.678151, 21.966083], [7.853431, 4.679182, 19.794841], [4.142822, 4.695939, 23.894044], [5.770241, 6.484098, 19.44026], [7.71921, 6.577917, 17.605563], [8.106514, 4.673192, 22.233289], [7.757212, 6.481794, 21.671557], [-0.216511, 6.464627, 19.301405], [9.849986, 4.675525, 22.014952], [0.134701, 4.673546, 19.891608], [7.946614, 4.652717, 23.890877], [-1.955961, 6.483009, 19.561702], [-0.125617, 6.397009, 17.633396], [0.52796, 1.045661, 22.241836], [0.178252, 2.850621, 21.67892], [3.807474, 2.835397, 19.26189], [2.269245, 1.047694, 22.004738], [4.142933, 1.036608, 19.834475], [0.379888, 1.026741, 23.90054], [2.067946, 2.851446, 19.536179], [3.90891, 2.771945, 17.59235], [4.394973, 1.049036, 22.230684], [4.048675, 2.857023, 21.670229], [7.671424, 2.861029, 19.212456], [6.134597, 1.047364, 21.980462], [8.004167, 1.052783, 19.770481], [4.263305, 1.037469, 23.891376], [5.922956, 2.850246, 19.448246], [7.803046, 2.883495, 17.543343], [8.25421, 1.055643, 22.216567], [7.905218, 2.856305, 21.636686], [-0.040404, 2.864058, 19.277167], [9.995092, 1.050051, 21.974138], [0.272753, 1.047281, 19.801751], [8.11929, 1.057314, 23.876389], [9.787394, 2.862902, 19.434328], [0.177321, 2.934949, 17.619785], [7.837896, 11.937996, 22.239793], [-4.095958, 13.732765, 21.645573], [-0.454576, 13.720791, 19.233326], [-2.006578, 11.932053, 21.995245], [-0.145593, 11.911108, 19.784601], [7.698645, 11.954474, 23.899253], [-2.209434, 13.728352, 19.42997], [-0.277792, 13.738837, 17.568616], [0.11572, 11.928713, 22.231293], [-0.234145, 13.725678, 21.650913], [3.395815, 13.726325, 19.218439], [1.85377, 11.927222, 21.973013], [3.720155, 11.921554, 19.797792], [-0.009767, 11.928529, 23.891962], [1.651959, 13.723556, 19.479114], [3.502843, 13.711009, 17.547558], [3.975305, 11.930923, 22.215162], [3.633326, 13.73481, 21.639535], [7.260655, 13.731943, 19.217272], [5.717943, 11.928006, 21.983704], [7.585045, 11.92773, 19.798936], [3.829344, 11.931483, 23.874471], [5.508934, 13.723702, 19.435704], [7.397128, 13.742954, 17.548888]]}}, "notes_on_the_results": {"warnings": ["Whatever its alignment is said to be, the junction has next to no gap, by HSE06's or r²SCAN's edges or at the k-points of the strained stack. Electrons can then cross between the sheets, which the stack's coarse k-mesh counts badly, so the dipole, the barriers and the type of alignment are unreliable."], "why_null": "Values of alignment, barriers_from_first_into_second_eV and rise_of_second_sheet_by_the_dipole_eV that aren't known to be sound are left out."}, "run_times": ["HSE06 bands of a free sheet in our DFT code, on 12×12 k-points (5 atoms): 51 s on 16 vCPUs (AMD EPYC).", "HSE06 bands of a free sheet with spin–orbit coupling in our DFT code, on 12×12 k-points (5 atoms): 3,155 s on 16 vCPUs (Intel Xeon).", "r²SCAN bands of a free sheet with spin–orbit coupling in our DFT code, on 24×24 k-points (5 atoms): 75 s on 16 vCPUs (Intel Xeon).", "relaxation in r²SCAN+rVV10, in our DFT code (146 atoms): 1,430 s on 16 vCPUs (Intel Xeon).", "single point in r²SCAN+rVV10, in our DFT code, 3 runs (50 to 146 atoms): 39 to 165 s each on 16 vCPUs (AMD EPYC, Intel Xeon)."]}